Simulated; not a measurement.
{"conductor": "Ir (fcc)", "boundary": "Σ11 (441)/(-2-25)[1-10] asymmetric tilt boundary", "disorientation_deg": 50.5, "series": ["The resistance of grain boundaries in Ir (fcc): the misorientation of the (113) twin, on other planes through [1-10]", "The resistance of the Σ11 (441)/(-2-25)[1-10] asymmetric tilt boundary in cubic conductors"], "method": "Landauer transmission at zero bias between two semi-infinite perfect crystals, from plane-wave PAW DFT in our DFT code, in r²SCAN, PBEsol, LAK (the meta-GGA of Lebeda, Aschebrock and Kümmel) and PBEsol+SOC (with spin–orbit coupling), all on one structure. The junction's potential comes from a slab of 164 atoms, with about 15 Å or more of each crystal, k-points that span 38 Å or more, a Gaussian smearing of 0.1 eV and no search for lower electronic states. The program then solved that slab again with Fermi–Dirac occupations at 300 K, on k-points that it chose for an error of 1% in the resistance (174 inequivalent ones in r²SCAN, where the table of runs counts the first run's). Each crystal's potential comes from a bulk run of its own. The plane waves fade out smoothly around 570 eV in r²SCAN, 330 eV in PBEsol, 570 eV in LAK and 330 eV in PBEsol+SOC. The conductance per area, G, is averaged over the electrons' energies at 300 K, with the atoms at rest, and is summed over 247 inequivalent k-points in r²SCAN, which the program refined. With G₁ and G₂ the perfect crystals' ballistic conductances, the specific resistance is 1/G − (1/G₁ + 1/G₂)/2, a formula that takes the arriving electrons' directions to be randomised. 1 fΩ m² is 10⁻¹⁵ Ω m².", "structure_found_by": "The clean boundary is flat, ordered and at 0 K. 1,749 trials on interatomic potentials, ranked by the learned potential PET-MAD, proposed its forms. r²SCAN relaxed the best in a periodic bicrystal, whose boundaries are about 13 Å apart, and this is the lowest that ended soundly, or the simplest that ties with it. It was then set between two perfect crystals at r²SCAN's lattice, which were held at the offset of that bicrystal's grains, and r²SCAN relaxed the 25 Å between them again, in a slab with about 7 Å or more of each.", "tests": "On 15 ordered grain boundaries in 11 conductors, 25 Å of each crystal in the slab changed the resistance by at most 0.5%. Relaxing a region about 10 Å thicker around each of those boundaries changed its resistance by at most 2%. As a second code, SIESTA with TBtrans repeated 200 of our smaller ordered boundaries in PBEsol, on the same structures and by the same formula. Of those, 95 had a guest, and 183 were drawn at random. It gave no result on 2 more. Our DFT code's whole resistance differed from SIESTA's by a median 1.3%, and by at most 20%.", "lab_check": "This method missed its lab check. As a share of what measured polycrystals show for each boundary crossed, which is itself uncertain by up to twofold, the median resistance of clean coincidence boundaries was about 90% in Al, 20% in Cu and 20% in Ni. Against less certain measurements it was about 50% in Au and 80% in Mo. Aluminium's coherent twin resisted 9 times as much as in its one measurement, in each of two programs. Earlier studies by this method missed too, as real boundaries in bulk metals resisted more than the calculated ones.", "doubts": ["Some of these results are doubtful; see the notes after them."], "results": {"r²SCAN": {"specific_resistance_fOhm_m2": 0.589, "conductance_per_fOhm_m2": 0.9212, "perfect_crystal's_ballistic_conductance_per_fOhm_m2": {"lower grain": 2.0, "upper grain": 2.03}, "percent_of_channels_reflected": {"lower grain": 53.9, "upper grain": 54.5}, "percent_that_must_reflect_for_want_of_a_channel_at_the_same_wavevector_of_this_cell": {"lower grain": 3.0, "upper grain": 5.0}, "program's_estimate_of_the_k_sum's_error_in_the_conductance_percent": 0.8}, "PBEsol": {"specific_resistance_fOhm_m2": 0.579, "conductance_per_fOhm_m2": 0.9336, "perfect_crystal's_ballistic_conductance_per_fOhm_m2": {"lower grain": 2.02, "upper grain": 2.04}, "percent_of_channels_reflected": {"lower grain": 53.7, "upper grain": 54.3}, "percent_that_must_reflect_for_want_of_a_channel_at_the_same_wavevector_of_this_cell": {"lower grain": 4.0, "upper grain": 5.0}, "program's_estimate_of_the_k_sum's_error_in_the_conductance_percent": 0.7}, "LAK": {"specific_resistance_fOhm_m2": 0.615, "conductance_per_fOhm_m2": 0.8931, "perfect_crystal's_ballistic_conductance_per_fOhm_m2": {"lower grain": 1.97, "upper grain": 1.99}, "percent_of_channels_reflected": {"lower grain": 54.6, "upper grain": 55.2}, "percent_that_must_reflect_for_want_of_a_channel_at_the_same_wavevector_of_this_cell": {"lower grain": 3.0, "upper grain": 5.0}, "program's_estimate_of_the_k_sum's_error_in_the_conductance_percent": 0.8}, "PBEsol+SOC": {"specific_resistance_fOhm_m2": 0.626, "conductance_per_fOhm_m2": 0.872, "perfect_crystal's_ballistic_conductance_per_fOhm_m2": {"lower grain": 1.91, "upper grain": 1.93}, "percent_of_channels_reflected": {"lower grain": 54.4, "upper grain": 54.8}, "percent_that_must_reflect_for_want_of_a_channel_at_the_same_wavevector_of_this_cell": {"lower grain": 4.0, "upper grain": 5.0}, "program's_estimate_of_the_k_sum's_error_in_the_conductance_percent": 0.7}}, "range_across_methods_as_percent_of_their_mean": 7.9, "resistivity_that_one_such_boundary_across_a_line_every_10_nm_would_add_uOhm_cm": {"r²SCAN": 5.89, "PBEsol": 5.79, "LAK": 6.15, "PBEsol+SOC": 6.26}, "copper_calculated_likewise": {"boundary": "Σ11 (441)/(-2-25)[1-10] asymmetric tilt boundary", "specific_resistance_fOhm_m2": {"r²SCAN": 0.163, "PBEsol": 0.16, "LAK": 0.169}, "this_boundary's_over_that": {"r²SCAN": 3.6, "PBEsol": 3.6, "LAK": 3.6}}, "the_boundary": {"about": "In r²SCAN, for the clean boundary in the periodic bicrystal. A bond joins atoms within 3.28 Å. An atom is disturbed if its neighbours lie, as a root mean square, over a tenth of the shortest bond from their places in either grain.", "lattice_constants_A": [3.845, 3.845, 3.845], "energy_J_m2": 1.451, "excess_volume_A3_per_A2": 0.26, "repeat's_area_A2": 42.5, "the_boundary's_plane_is": "no mirror or glide plane", "disturbed_atoms_per_nm2": 33.0, "net_bonds_missing_per_nm2": 21.2, "shortest_distances_A": {"bicrystal": {"Ir–Ir": 2.45}, "bulk": {"Ir–Ir": 2.72}}}, "its_electrons": {"method": "r²SCAN", "percent_reflected_at_0.15_eV_below_the_Fermi_level_at_it_and_0.15_eV_above": [55, 54, 54], "least_and_most_Bader_charge_e": {"between_the_crystals": {"Ir": [-0.06, 0.04]}, "in_the_lower_crystal": {"Ir": 0.0}}}, "structure": {"repeat_in_the_plane_A": [[2.7188, 0.0, 0.0], [0.0, 15.6184, 0.0]], "lower_crystal": {"fills_the_heights_below_A": -0.04, "vectors_A": [[-2.7188, 0.0, 0.0], [0.0, -15.6184, 0.0], [1.3594, 5.9161, 0.3347]], "atoms_A": [["Ir", 0.68, 4.851, 5.816]]}, "atoms_between_A": [["Ir", 2.039, 13.608, 0.125], ["Ir", 0.68, 3.907, 0.46], ["Ir", 2.039, 9.82, 0.794], ["Ir", 0.68, 0.121, 1.129], ["Ir", 2.039, 6.042, 1.466], ["Ir", 0.68, 11.95, 1.799], ["Ir", 2.039, 2.255, 2.13], ["Ir", 0.68, 8.167, 2.474], ["Ir", 2.039, 14.078, 2.788], ["Ir", 0.68, 4.385, 3.135], ["Ir", 2.039, 10.296, 3.476], ["Ir", 0.68, 0.601, 3.799], ["Ir", 2.039, 6.515, 4.15], ["Ir", 0.68, 12.423, 4.495], ["Ir", 2.039, 2.741, 4.825], ["Ir", 0.68, 8.639, 5.151], ["Ir", 2.039, 14.552, 5.446], ["Ir", 0.68, 4.874, 5.82], ["Ir", 2.039, 10.761, 6.168], ["Ir", 0.68, 1.07, 6.449], ["Ir", 2.039, 6.991, 6.838], ["Ir", 0.68, 12.884, 7.154], ["Ir", 2.039, 3.214, 7.489], ["Ir", 0.68, 9.114, 7.821], ["Ir", 2.039, 15.016, 8.09], ["Ir", 0.68, 5.33, 8.52], ["Ir", 2.039, 11.228, 8.867], ["Ir", 0.68, 1.551, 9.102], ["Ir", 2.039, 7.48, 9.523], ["Ir", 0.68, 13.376, 9.832], ["Ir", 2.039, 3.642, 10.202], ["Ir", 0.68, 9.594, 10.535], ["Ir", 2.039, 15.512, 10.642], ["Ir", 0.68, 5.812, 11.126], ["Ir", 2.039, 11.788, 11.566], ["Ir", 0.68, 1.928, 11.819], ["Ir", 2.039, 7.84, 12.262], ["Ir", 2.039, 15.332, 13.075], ["Ir", 0.68, 9.983, 13.119], ["Ir", 0.68, 4.355, 13.152], ["Ir", 0.68, 13.158, 13.497], ["Ir", 2.039, 2.278, 14.128], ["Ir", 0.68, 6.834, 14.344], ["Ir", 2.039, 11.316, 14.918], ["Ir", 0.68, 0.223, 15.251], ["Ir", 2.039, 4.714, 15.393], ["Ir", 0.68, 9.164, 15.741], ["Ir", 2.039, 13.672, 16.089], ["Ir", 0.68, 2.576, 16.475], ["Ir", 2.039, 7.067, 16.705], ["Ir", 0.68, 11.572, 17.187], ["Ir", 2.039, 0.446, 17.533], ["Ir", 0.68, 4.932, 17.762], ["Ir", 2.039, 9.422, 18.102], ["Ir", 0.68, 13.936, 18.461], ["Ir", 2.039, 2.829, 18.816], ["Ir", 0.68, 7.303, 19.091], ["Ir", 2.039, 11.805, 19.495], ["Ir", 0.68, 0.694, 19.837], ["Ir", 2.039, 5.185, 20.118], ["Ir", 0.68, 9.666, 20.445], ["Ir", 2.039, 14.17, 20.799], ["Ir", 0.68, 3.056, 21.146], ["Ir", 2.039, 7.543, 21.451], ["Ir", 0.68, 12.039, 21.818], ["Ir", 2.039, 0.923, 22.158], ["Ir", 0.68, 5.422, 22.468], ["Ir", 2.039, 9.915, 22.804], ["Ir", 0.68, 14.41, 23.147], ["Ir", 2.039, 3.295, 23.485], ["Ir", 0.68, 7.789, 23.803], ["Ir", 2.039, 12.282, 24.151], ["Ir", 0.68, 1.166, 24.489], ["Ir", 2.039, 5.665, 24.812]], "upper_crystal": {"fills_the_heights_above_A": 24.988, "vectors_A": [[2.7188, 0.0, 0.0], [0.0, 15.6184, 0.0], [-1.3594, 4.4962, 0.3347]], "atoms_A": [["Ir", 2.039, 2.815, 18.797]]}}, "notes_on_the_results": {"doubts": ["In PBEsol+SOC: the program didn't reach its target for the k-points.", "In the transmission's longer slab r²SCAN leaves a force of 0.13 eV/Å on a relaxed atom."]}, "run_times": ["r²SCAN relaxation between two leads, in our DFT code (116 atoms): 29 s on one H200.", "r²SCAN transmission in our DFT code (164 atoms): 2,119 s on one H200.", "PBEsol transmission in our DFT code (164 atoms): 348 s on one H200.", "LAK transmission in our DFT code (164 atoms): 2,321 s on one H200.", "PBEsol+SOC transmission in our DFT code (164 atoms): 606 s on one H200."]}